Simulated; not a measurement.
{"formula": "MnFeO(BO3)", "space_group": "Pnma", "property": "band gap and magnetic moments under pressure", "method": {"name": "r²SCAN+U (U = 1.7 eV on Mn and 2.5 eV on Fe), from cells of slightly less and more volume with the shape and atoms relaxed, at 0 K", "program": "dft", "known_error": "In our tests of r²SCAN on nine mostly stiff crystals without moments, the gap's dE/d ln V was on average 1.0 eV from the measured one and its dE/dP 7 meV per GPa, though a soft crystal's error per GPa can be many times that, and those tests say nothing of a magnet's slopes."}, "notes": ["The remaining notes are on the crystal's structure and ground state.", "In our tests on oxides, the gap in r²SCAN with a U missed measured ones by 0.5 eV on average, and was about as often too wide as too narrow.", "r²SCAN+U can choose the wrong magnetic order, or give one to a crystal that really has none."], "structure": {"cell": {"a": 9.55, "b": 3.158, "c": 9.454}, "sites": [["Mn", "4c", 0.0977, 0.25, 0.1823], ["Fe", "4c", 0.116, 0.25, 0.564], ["B", "4c", 0.1733, 0.25, 0.8678], ["O", "4c", 0.0047, 0.25, 0.3842], ["O", "4c", 0.0325, 0.25, 0.8729], ["O", "4c", 0.2432, 0.25, 0.7387], ["O", "4c", 0.2495, 0.25, 0.994]], "relaxed_in": "r²SCAN+U (U = 1.7 eV on Mn and 2.5 eV on Fe)", "starting_structure": "a calculated one from the Materials Project"}, "values": {"gap_slope_with_pressure_meV_per_GPa": -18.7, "gap_slope_with_log_volume_eV": 2.8, "least_direct_gap_slope_with_log_volume_eV": 2.81, "log_moment_slope_with_log_volume": 0.13, "hydrostatic_bulk_modulus_GPa": 150}, "ground_state": {"method": "r²SCAN+U", "program": "dft", "energy_above_hull_meV_per_atom": 10, "band_gap_eV": 0.77, "magnetic_order": "ferrimagnetic"}, "notes_on_the_results": {"notes": ["With 2% less and more volume (steps of 0.02 in ln V), and the shape and atoms relaxed, in the same magnetic order, the pressure changes by +3.13 and −2.87 GPa, which is a bulk modulus of 150 GPa. Each 1% of volume changes a by 0.26%, b by 0.44% and c by 0.30%.", "The r²SCAN+U gap changes by −56 meV when squeezed and by +57 meV when stretched, so dE/d ln V is 2.80 eV and dE/dP is −18.7 meV per GPa.", "The gap stays direct, so the least direct gap has nearly the same slope.", "The integral of the spin density's size, which is 1.37 μB per atom, changes by −0.28% when squeezed and by +0.25% when stretched, so d ln m/d ln V is 0.13."]}, "run_times": {"this_property": ["r²SCAN+U relaxation in a fixed cell, 6 runs (28 atoms, 144 k-points, spin-polarised): from 25 s (1 step) to 61 s (5 steps) on 16 vCPUs (AMD EPYC), summing to 4.2 min.", "r²SCAN+U single point with band energies, 3 runs (28 atoms, 144 k-points, spin-polarised): from 29 s (bands at 76 k-points) to 39 s (bands at 77 k-points) on 16 vCPUs (AMD EPYC), summing to 1.8 min.", "Together these used 96 vCPU-minutes."]}}